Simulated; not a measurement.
{"series": "Capture at the levels of Mo_Cd in zinc-blende CdTe", "what_changes": "the charge", "about": "These values are gathered from the members' own records, and the series may have further members that aren't given here. A pair of members is compared in the methods that have both. The methods disagree on it if two put it in opposite orders, each by more than any stated margin, and it's otherwise too close to tell if one is within that margin. Signs are counted likewise. A percentage is null where the mean size is within the margin. Agreement between methods doesn't show that they're right.", "quantities": [{"quantity": "the level above the valence band, in eV", "methods_and_checks": ["DFT, in supercells of 120 to 224 sites, with the screened hybrid HSE06, r²SCAN with 1/ε∞ of exact exchange (DD-r²SCAN), the middle-range hybrid HISS and plain r²SCAN. Each has its own band edges and its own curves, along the line between the two charges' minima. A small v is a vacancy. HSE06's levels passed their lab check, missing 55 measured ones, mostly in Si, Ge and GaN, by 0.13 eV on average (10% of the gap), while HISS's and r²SCAN's failed it. HSE06's differences within a host missed by 0.14 eV, nearly their own mean size, its only three in oxides were about 0.4 eV too shallow, and no gate oxide or silicon nitride was checked."], "members": [{"member": "(+2/+1)", "DD-r²SCAN": 0.52, "HISS": 0.32, "r²SCAN": 0.37}, {"member": "(+1/0)", "HSE06": 0.89, "DD-r²SCAN": 1.01, "HISS": 0.84, "r²SCAN": 0.81}]}, {"quantity": "the mean of the two charges' relaxation energies, in eV", "methods_and_checks": ["DFT, in supercells of 120 to 224 sites, with the screened hybrid HSE06, r²SCAN with 1/ε∞ of exact exchange (DD-r²SCAN), the middle-range hybrid HISS and plain r²SCAN. Each has its own band edges and its own curves, along the line between the two charges' minima. A small v is a vacancy. These missed their lab check: 20 in HSE06, mostly in GaN, were too large by 0.17 eV on average (53% of their mean), as an offset and not a factor, though changes within a host were good to 28%."], "members": [{"member": "(+2/+1)", "HSE06": 0.36, "DD-r²SCAN": 0.36, "HISS": 0.4, "r²SCAN": 0.31}, {"member": "(+1/0)", "HSE06": 0.31, "DD-r²SCAN": 0.31, "HISS": 0.33}]}, {"quantity": "the classical barrier to capturing an electron, in eV, where the level is in the gap and the curves give one under 2.5", "methods_and_checks": ["DFT, in supercells of 120 to 224 sites, with the screened hybrid HSE06, r²SCAN with 1/ε∞ of exact exchange (DD-r²SCAN), the middle-range hybrid HISS and plain r²SCAN. Each has its own band edges and its own curves, along the line between the two charges' minima. A small v is a vacancy. These missed their lab check: half of 16 in HSE06 were 0.12 to 2.3 eV where the measured activation energy is under 0.09, so a high one doesn't show that the real capture is slow."], "members": [{"member": "(+2/+1)", "note": "HSE06's, DD-r²SCAN's, HISS's and r²SCAN's rest on an extended curve."}, {"member": "(+1/0)", "note": "HSE06's, DD-r²SCAN's, HISS's and r²SCAN's rest on an extended curve.", "r²SCAN": 0.01}]}, {"quantity": "the classical barrier to capturing a hole, in eV, where the level is in the gap and the curves give one under 2.5", "methods_and_checks": ["DFT, in supercells of 120 to 224 sites, with the screened hybrid HSE06, r²SCAN with 1/ε∞ of exact exchange (DD-r²SCAN), the middle-range hybrid HISS and plain r²SCAN. Each has its own band edges and its own curves, along the line between the two charges' minima. A small v is a vacancy. These missed their lab check: half of 16 in HSE06 were 0.12 to 2.3 eV where the measured activation energy is under 0.09, so a high one doesn't show that the real capture is slow."], "members": [{"member": "(+2/+1)", "note": "HSE06's, DD-r²SCAN's and r²SCAN's rest on an extended curve.", "HSE06": 0.0, "DD-r²SCAN": 0.02, "HISS": 0.0, "r²SCAN": 0.0}, {"member": "(+1/0)", "note": "HSE06's, DD-r²SCAN's, HISS's and r²SCAN's rest on an extended curve."}]}]}